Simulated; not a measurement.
{"formula": "Sc2Pt", "space_group": "P-62m", "property": "orbital make-up of the electronic states", "method": {"name": "r²SCAN, with Löwdin's projections of the states", "program": "our DFT code", "known_error": "In our tests on 61 crystals, our DFT code and VASP agreed within 0.05 eV on a centre and 1 point on a share nine times in ten, but another choice of orbitals often changes a share by 10 to 60% of itself, and typically moves a centre by 0.1 eV, or by 0.3 for an early metal's d and 0.7 for a metal's p."}, "notes": ["Our DFT code projects the states on free atoms' orbitals, made orthogonal by Löwdin's method, and our own script averages over energy, so counts and shares are approximate.", "A shell's centre is the mean energy of the middle 80% of its filled states, over all its element's atoms, and its marks are the means around their 10% and 90% points. Its count includes its share of the bonds, so a formally empty shell has one too.", "Energies are from the Fermi level, and states are counted down to −12 eV, or −17 for Sc 3d. A shell may have gaps between its marks, so its centre is a mean and needn't be a level. Weight in a distant band can pull a mark far out, and the centre too.", "Densities of states are of both spins, and are converged to about 5%, except beside narrow peaks and in dips. Those at the Fermi level are averaged over about 0.1 eV, so beside a steep edge they take in its tail.", "The rest of the states lies in shells that aren't named, such as most elements' outer s, or in no orbital, as between the atoms. Most metals' empty p shells aren't projected on, so their neighbours' counts and shares take in part of that weight.", "The d shell of Sc is wide enough to take in part of the neighbours' states, so its weight in the filled states and at the Fermi level can be too high.", "These states are calculated without spin–orbit coupling, which would split Pt 5d."], "structure": {"cell": {"a": 6.894, "c": 4.468}, "sites": [["Sc", "3f", 0.4134, 0, 0], ["Sc", "3g", 0.7425, 0, 0.5], ["Pt", "1a", 0, 0, 0], ["Pt", "2d", "1/3", "2/3", 0.5]], "relaxed_in": "r²SCAN", "starting_structure": "a calculated one from the Alexandria database"}, "values": {"filled_shells": {"Sc 3d": {"electrons_per_atom": 1.8, "centre_eV": -1.87, "lower_mark_eV": -4.3, "upper_mark_eV": -0.1}, "Pt 5d": {"electrons_per_atom": 8.9, "centre_eV": -3.76, "lower_mark_eV": -4.3, "upper_mark_eV": -3.2}}, "states_at_the_fermi_level_per_eV_per_atom": 1.04, "mean_states_per_eV_per_atom_in_ranges_from_the_fermi_level": {"−1.5 to 0 eV": 0.63, "−0.3 to 0 eV": 1.19, "0 to 0.3 eV": 0.72, "0 to 1.5 eV": 1.19}, "shares_at_the_fermi_level_percent": {"Sc 3d": 70, "Pt 5d": 5, "the rest": 26}, "states_at_the_fermi_level_per_eV_per_atom_of_its_element": {"Sc 3d": 1.09, "Pt 5d": 0.14}}, "ground_state": {"method": "r²SCAN", "program": "our DFT code", "energy_above_hull_meV_per_atom": 55, "magnetic_order": "none"}, "notes_on_the_results": {"notes": ["Within 1.5 eV of the Fermi level the density of states, per eV and atom and averaged over about 0.1 eV, is highest (2.28) at +1.25 eV. Within 1.5 eV of the Fermi level it is lowest (0.24) at −0.85 eV.", "The remaining notes are on the crystal's structure and ground state.", "The crystal lies 55 meV per atom above another structure of this formula, a measured one (COD 2106085) in space group Pnma."]}, "run_times": {"this_property": ["Our DFT code, r²SCAN single point with density of states (9 atoms, 288 k-points, 1,815-point k-mesh for the density of states): 26 s on 16 vCPUs (Intel Xeon)."]}}